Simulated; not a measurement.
{"formula": "Sc6IrAg5", "space_group": "Cmmm", "property": "electric field gradients and quadrupole couplings", "method": {"name": "r²SCAN", "program": "dft", "known_error": "These runs use's own PAW data, which differ from the ground state's."}, "notes": ["The gradients are for atoms at rest. Vzz is the tensor's principal value of largest size. A coupling is the size of eQVzz/h, for the isotope's tabulated quadrupole moment Q (Stone, IAEA, INDC(NDS)-0833, 2021). A site's number counts its element's sites in the structure's order.", "Spin–orbit coupling is left out, which can move the gradients at and beside Ir. In our tests it moved some heavy elements' by next to nothing, and Bi's in Bi₂Se₃ by over half."], "values": {"sites": {"Sc1": {"Vzz_1e21_V_per_m2": -1.61, "asymmetry": 0.79, "isotope": "45Sc", "quadrupole_coupling_size_MHz": 8.58, "highest_NQR_line_MHz": 1.72}, "Sc2": {"Vzz_1e21_V_per_m2": -1.12, "asymmetry": 0.62, "isotope": "45Sc", "quadrupole_coupling_size_MHz": 5.97, "highest_NQR_line_MHz": 1.23}, "Ir": {"Vzz_1e21_V_per_m2": -4.25, "asymmetry": 0.45, "Vzz_axis": "along a", "isotope": "191Ir", "quadrupole_coupling_size_MHz": 83.9, "highest_NQR_line_MHz": 43.4}, "Ag1": {"Vzz_1e21_V_per_m2": 1.72, "asymmetry": 0.6}, "Ag2": {"Vzz_1e21_V_per_m2": -1.1, "asymmetry": 0.03}, "Ag3": {"Vzz_1e21_V_per_m2": 1.38, "asymmetry": 0.14}}}, "structure": {"cell": {"a": 4.77, "b": 14.351, "c": 6.771}, "sites": [["Sc", "4k", 0, 0, 0.2343], ["Sc", "8n", 0, 0.3413, 0.2428], ["Ir", "2b", 0.5, 0, 0], ["Ag", "2c", 0.5, 0, 0.5], ["Ag", "4i", 0, 0.1738, 0], ["Ag", "4j", 0, 0.1678, 0.5]], "relaxed_in": "r²SCAN", "starting_structure": "a calculated one from the Alexandria database"}, "ground_state": {"method": "r²SCAN", "program": "dft", "energy_above_hull_meV_per_atom": 8, "magnetic_order": "none"}, "notes_on_the_results": {"notes": ["By Löwdin's projections in the DFT code, Ir's d orbitals hold 8.16 electrons, and dxy + dx²−y² − (dxz + dyz)/2 − dz² is −0.01, with z along the axis of Vzz. These counts move charge from anions to cations, so they compare only between sites with like neighbours, and to about 0.03 electron. A positive imbalance makes Vzz more positive, but uneven p orbitals, which aren't counted, often outweigh it.", "The gradient at Ir is less sure than the known error says.", "At Sc1, Sc2, Ag1, Ag2 and Ag3, a coarser mesh of k-points may change the gradient by up to a quarter, or by 0.04 × 10²¹ V/m² where it is small."]}, "run_times": {"this_property": ["r²SCAN single point with electric field gradients (12 atoms, 900 k-points): 2.3 min on 4 vCPUs (Intel Xeon).", "r²SCAN single point with electric field gradients on a coarser k-mesh as a check (12 atoms, 384 k-points): 33 s on 4 vCPUs (Intel Xeon).", "r²SCAN single point (12 atoms, 384 k-points): 14 s on 16 vCPUs (AMD EPYC).", "Together these used 15 vCPU-minutes."]}}